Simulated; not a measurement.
{"formula": "MoCoNi2", "space_group": "I-4m2", "property": "electric field gradients and quadrupole couplings", "method": {"name": "r²SCAN", "program": "our DFT code", "known_error": "In our tests on 74 crystals, none a known magnet or with a U, 83 quadrupole couplings lay typically 10% from the measured ones, but small ones can be far off, and in four salts with nearly degenerate d orbitals Fe's Mössbauer splittings were mostly 1.6 to 3 times too large."}, "notes": ["The gradients are for atoms at rest. Vzz is the tensor's principal value of largest size. A coupling is the size of eQVzz/h, for the isotope's tabulated quadrupole moment Q (Stone, IAEA, INDC(NDS)-0833, 2021). A site's number counts its element's sites in the structure's order.", "The gradients are those of the magnetic state, whose order, uneven filling of the orbitals or slight distortion can give a site a gradient or an asymmetry that the structure's symmetry forbids. Where it makes a site's atoms differ, the largest is given. An NQR line leaves out the hyperfine field of that order, which would split it.", "The remaining notes are on the crystal's structure and ground state.", "r²SCAN puts the magnetic metals Cr, Fe and Co too low in energy beside many of their compounds, so one that has been made can seem unstable, most of all where that element is among its competing phases.", "r²SCAN can give a metal moments that are too large, or that the real one lacks, and can choose the wrong order."], "caution": "Some of these results are doubtful; see the notes after them.", "values": {"sites": {"Mo": {"Vzz_1e21_V_per_m2": 2.9, "asymmetry": 0.0, "isotope": "95Mo", "quadrupole_coupling_size_MHz": 1.54, "highest_NQR_line_MHz": 0.463}, "Co": {"Vzz_1e21_V_per_m2": -0.49, "asymmetry": 0.0, "Vzz_axis": "along c", "isotope": "59Co", "quadrupole_coupling_size_MHz": 4.93, "highest_NQR_line_MHz": 1.06}, "Ni1": {"Vzz_1e21_V_per_m2": -1.72, "asymmetry": 0.0, "isotope": "61Ni", "quadrupole_coupling_size_MHz": 6.73, "highest_NQR_line_MHz": 3.36}, "Ni2": {"Vzz_1e21_V_per_m2": -0.82, "asymmetry": 0.0, "isotope": "61Ni", "quadrupole_coupling_size_MHz": 3.2, "highest_NQR_line_MHz": 1.6}}}, "structure": {"cell": {"a": 3.605, "c": 7.152}, "sites": [["Mo", "2a", 0, 0, 0], ["Co", "2c", 0, 0.5, 0.25], ["Ni", "2b", 0, 0, 0.5], ["Ni", "2d", 0, 0.5, 0.75]], "relaxed_in": "r²SCAN", "starting_structure": "a calculated one from the Alexandria database"}, "ground_state": {"method": "r²SCAN", "program": "our DFT code", "energy_above_hull_meV_per_atom": 71, "magnetic_order": "antiferromagnetic"}, "notes_on_the_results": {"notes": ["By Löwdin's projections, Co's d orbitals hold 7.78 electrons, and dxy + dx²−y² − (dxz + dyz)/2 − dz² is +0.02, with z along the axis of Vzz. These counts move charge from anions to cations, so they compare only between sites with like neighbours, and to about 0.03 electron. A positive imbalance makes Vzz more positive, but uneven p orbitals, which aren't counted, often outweigh it.", "The gradient at Ni1 and Ni2 is less sure than the known error says. In our repeats of gradients over 0.3 × 10²¹ V/m² that passed our other checks, our DFT code's and VASP's sizes differed by over a quarter at 17 of 48 sites of Ni and 12 of 44 of Ir, against 4% of all others.", "At Mo, Ni1 and Ni2, a coarser mesh of k-points may change the gradient by up to a quarter, or by 0.04 × 10²¹ V/m² where it is small."]}, "run_times": {"this_property": ["Our DFT code, r²SCAN single point with electric field gradients, 2 runs (8 atoms, spin-polarised): 1.7 min (1,944 k-points) and 2.7 min (4,096 k-points) on 16 vCPUs (AMD EPYC).", "Our DFT code, r²SCAN single point (8 atoms, 968 k-points, spin-polarised): 2.7 min on 4 vCPUs (AMD EPYC).", "Together these used 82 vCPU-minutes."]}}